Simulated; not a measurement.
{"formula": "Ge(SeO3)2", "space_group": "Pa-3", "property": "point defect", "of": {"defect": "interstitial O"}, "method": {"name": "DD-RSH-CAM supercell at one k-point, with the atoms held where r²SCAN left them after a search in PBEsol, and corrected for its size, with a higher spin's energy counted from its closed shell's by a second code", "program": "VASP 6.6.1, with our DFT code for the band gap and the permittivities, our DFT code for the energy of a higher spin against its closed shell, and pydefect 0.10.1 for the correction", "known_error": "This sort of defect wasn't checked systematically, but donors' levels deeper than 0.1 eV were 0.4 eV from measured ones on average, and anion vacancies' 0.2 eV. None of those checks against measurement had a state whose energy was counted from its closed shell's by a second code, as one is here."}, "notes": ["The remaining notes are on the crystal's structure and ground state.", "The gap in r²SCAN is typically 20 to 30% too narrow, by our tests."], "caution": "Some of these results are doubtful; see the notes after them.", "structure": {"cell": {"a": 7.799}, "sites": [["Ge", "4a", 0, 0, 0], ["Se", "8c", 0.3297, 0.3297, 0.3297], ["O", "24d", 0.0279, 0.7384, 0.4699]], "relaxed_in": "r²SCAN", "starting_structure": "a calculated one from the Materials Project"}, "values": {"host_band_gap_eV": 6.95, "stable_charges": [2, 1, 0, -2], "further_charges_may_be_stable": true, "transition_levels": [{"charges": "+2/+1", "above_valence_band_eV": 1.51, "below_conduction_band_eV": 5.44}, {"charges": "+1/0", "above_valence_band_eV": 2.6, "below_conduction_band_eV": 4.35}, {"charges": "0/-2", "above_valence_band_eV": 4.92, "below_conduction_band_eV": 2.03}]}, "ground_state": {"method": "r²SCAN", "program": "our DFT code", "energy_above_hull_meV_per_atom": 5, "magnetic_order": "none"}, "notes_on_the_results": {"notes": ["Charges from +2 to −2 were calculated, in a supercell of 72 atoms whose images lie 11.0 Å apart. There, at one mean-value k-point, away from Γ, VASP relaxed 16 defect structures with PBEsol, and then, with r²SCAN, the best at each charge that the defect held. A relaxation stops, often at its first step in the second functional, once it is predicted to gain under 4 meV more in the first or 8 meV in the second, and that gain is counted. One that runs out of steps may have up to 50 meV left. The size correction (after Kumagai and Oba) uses a static permittivity of 7.7.", "VASP then ran DD-RSH-CAM on five of the defect's structures and on the perfect cell, with the atoms held. Those are the states that were stable in r²SCAN or might become so, and the hybrid hasn't tested any other charge. The valence-band top is the perfect cell's highest level, moved by r²SCAN's step from its k-point to the true top, and the gap of 6.9 eV is DD-RSH-CAM's by our DFT code. DD-RSH-CAM's share of exact exchange falls from 100% at short range to 28% at long range, which is the inverse of the crystal's electronic permittivity, and is half way between at 0.3 Å.", "As the Fermi level rises through the gap, the defect's charge goes from +2 to +1, then 0, then −2. (+2/+1) lies 1.51 eV above the valence-band top and 5.44 eV below the conduction-band bottom. (+1/0) lies 2.60 eV above the valence-band top and 4.35 eV below the conduction-band bottom. (0/−2) lies 4.92 eV above the valence-band top and 2.03 eV below the conduction-band bottom. It takes more than one electron at once, but there the charge −1 lies 0.08 eV higher, so near that a negative U isn't shown.", "At a charge of −2, it has 1 Se at 1.67 Å, and 3 O atoms have moved 0.7 to 0.9 Å away from it. At a charge of 0, it has 1 O at 1.43 Å, and 2 O atoms have moved 0.6 to 0.7 Å away from it. At a charge of +1, with one unpaired electron and 69% of the atoms' spin on one O, it has 1 O at 1.29 Å. At a charge of +2, with two unpaired electrons and 93% of the atoms' spin on two O, it has 1 O at 1.23 Å, and one Se atom has moved 0.8 Å away from it.", "Where a closed shell's last filled and first empty orbitals lay close in energy and were at least partly localised, our DFT code relaxed it in r²SCAN both without spin and as a triplet. For the charge of +2, where they lay 0.59 eV apart, the triplet was then relaxed in VASP too, and there it lies 0.19 eV lower than the closed shell, and so takes its place. Our DFT code then ran DD-RSH-CAM on both spins, each held at its own structure in r²SCAN. The higher spin's energy is VASP's for the closed shell plus our DFT code's difference, and its atoms' spins are our DFT code's, by Hirshfeld's partition. In DD-RSH-CAM the triplet at +2 is 1.32 eV lower than the closed shell, and takes its place. No state with opposed spins and no net moment was sought.", "At a charge of +2, DD-RSH-CAM leaves a force of 4.8 eV/Å, net of any in the perfect cell, on an atom, so that state might gain up to some tenths of an eV by relaxing.", "Each charge's spin was chosen at a k-point that splits degenerate levels, and in PBEsol unless another came close there or a triplet was run as above, so a higher one may be the true one. Only its likeliest places were calculated, so a lower one may have been missed. Only the nearest neighbours are listed, so longer bonds may be left out.", "In the study in r²SCAN, the last hole at a charge of +2 is bound hardly more deeply, if at all, than one that traps itself in the perfect crystal, which gains 0.43 eV with its self-interaction avoided. So it may belong or pass to the host, and that charge may not be stable. In our tests on nine oxides of Zn, Cd or main-group metals, DD-RSH-CAM's gap was always wider than the measured one, by 0.7 eV on average. So this gap may be too wide, and levels may lie nearer one edge or both than is given.", "The remaining notes are on the crystal's structure and ground state.", "The crystal lies 5 meV per atom above another structure of this formula, one from the Materials Project in space group P2_1/c."]}, "run_times": {"this_property": ["Our DFT code, r²SCAN DFPT permittivity and Born charges with their ground state (36 atoms, 3×3×3 k-mesh, further k-points of its own for the field's response): 17 s on 16 vCPUs (AMD EPYC).", "Our DFT code, RPA@r²SCAN dielectric matrix at one q-point with its ground state (36 atoms, 1 k-point, 1,979 empty bands, 150 eV screening cutoff): 52 s on 16 vCPUs (Intel Xeon).", "Our DFT code, DD-RSH-CAM single point (36 atoms, 3×3×3 k-mesh): 58 s on 16 vCPUs (AMD EPYC).", "Our DFT code, DD-RSH-CAM's screened stand-in single point with band energies (36 atoms, 3×3×3 k-mesh, bands at 1 k-point): 2.6 min on 16 vCPUs (Intel Xeon).", "Our DFT code, r²SCAN single point (36 atoms, 3×3×3 k-mesh): 11 s on 4 vCPUs (AMD EPYC).", "Our DFT code, HSE06 single point with band energies (36 atoms, 3×3×3 k-mesh, bands at 1 k-point): 56 s on 16 vCPUs (AMD EPYC).", "Our DFT code, r²SCAN single point with band energies (36 atoms, 54 k-points, bands at 4 k-points): 21 s on 4 vCPUs (AMD EPYC).", "Our DFT code, r²SCAN DFPT Γ-point phonons, permittivity and Born charges with their ground state (36 atoms, 3×3×3 k-mesh, further k-points of its own for the field's response): 76 s on 16 vCPUs (AMD EPYC).", "pydefect, finite-size charge corrections, 22 runs: 2 to 3 s each on 4 vCPUs, summing to 52 s.", "Our DFT code, r²SCAN relaxation of a supercell's atoms, to compare its spins, 2 runs (73 atoms, 1 k-point): 1.9 min (5 steps) and 6.3 min (spin-polarised, 9 steps) on 4 vCPUs (Intel Xeon).", "Our DFT code, DD-RSH-CAM single point of a supercell, to compare its spins, 2 runs (73 atoms, 1 k-point): 4.8 min and 9.7 min (spin-polarised) on 4 vCPUs (Intel Xeon).", "Its runs, timed or not, include those on the perfect crystal, and the semilocal search for the defect's structures."]}}